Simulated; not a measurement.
{"formula": "WB2", "space_group": "P6_3/mmc", "property": "relaxed structure and ground state", "method": {"name": "MS2", "program": "VASP 6.6.1", "in_general": "The crystal is relaxed with density functional theory in VASP, a plane-wave PAW code, using MS2, a meta-GGA functional, with spin. DFT starts from a learned potential's guess (PET-MAD or PET-OMat) where that lies near the starting structure, and from the starting structure too where the guess goes far. A few collinear magnetic orders are tried wherever a moment survives, and the relaxation keeps the starting symmetry unless such an order lowers it. All this is at 0 K, for perfectly ordered crystals, without zero-point energy, spin–orbit coupling, a Hubbard U or long-range dispersion forces. VASP gives the energies, forces and stresses, and our own optimiser moves the atoms and the cell, with the stress corrected for the finite cutoff. In our tests, runs on one structure settled in states up to 0.17 eV per atom apart, and volumes were up to 8% too small.", "caveats": ["This compound was long called W₂B₅, but is now known to be W₂B₄."]}, "values": {"volume_Å3_per_atom": 9.04, "density_g_per_cm3": 12.58, "formation_energy_eV_per_atom": -0.256, "band_gap_eV": 0.0, "magnetic_order": "none"}, "structure": {"cell": {"a": 2.982, "c": 14.093}, "sites": [["W", "4f", "1/3", "2/3", 0.6343], ["B", "2b", 0, 0, 0.25], ["B", "2c", "1/3", "2/3", 0.25], ["B", "4f", "1/3", "2/3", 0.022]], "relaxed_in": "MS2", "starting_structure": "a calculated one from the Materials Project", "before_relaxation": {"space_group": "P6_3/mmc", "cell": {"a": 3.015, "c": 13.957}, "sites": [["W", "4f", "1/3", "2/3", 0.6356], ["B", "2b", 0, 0, 0.25], ["B", "2c", "1/3", "2/3", 0.25], ["B", "4f", "1/3", "2/3", 0.0233]]}}, "measured": ["Measured at an unlisted temperature: a = 2.983 Å and c = 13.879 Å (Arkiv foer Kemi 30, 115, 1969; COD 1510852). The relaxed volume is 1.5% larger. In the measured cell, the relaxed fractional coordinates put every atom within 0.05 Å of its measured place."], "notes_on_the_results": {"notes": ["Relaxed WB₂: space group P6_3/mmc, 12 atoms in the primitive cell, 9.04 Å³ per atom, 12.58 g/cm³", "Neighbours: W has 10 B (1 at 2.20, 3 at 2.34 and 6 at 2.37 Å) and 7 W (6 at 2.98 and 1 at 3.26 Å). B1 has 3 B at 1.72 Å and 6 W at 2.37 Å. B2 has 3 B at 1.72 Å and 6 W at 2.37 Å. B3 has 3 B at 1.83 Å and 4 W (1 at 2.20 and 3 at 2.34 Å).", "Formation energy: −0.256 eV per atom, from bcc W (space group Im-3m) and α-rhombohedral B (space group R-3m).", "Magnetism: no moments. No lower state came from starting with parallel spins.", "Band gap (MS2): none, so it is a metal. The density of states at the Fermi level, averaged over about 0.1 eV, is 0.25 per eV per atom."]}, "run_times": {"this_calculation": ["The learned potential PET-MAD, first guess at the structure, which DFT may not use (12 atoms): 14 s on 4 vCPUs (Intel Xeon).", "VASP, MS2 single point, 4 runs (12 atoms): from 53 s (363 k-points, light settings) to 10 min (363 k-points, spin-polarised, light settings) on 4 vCPUs, summing to 14 min.", "The learned potential PET-OMat, finite-difference Hessian to precondition DFT's relaxation, 2 runs (12 atoms): 10 to 12 s each on 4 vCPUs.", "VASP, MS2 relaxation (12 atoms, 300 k-points, 4 steps): 5.9 min on 4 vCPUs (AMD EPYC).", "VASP, MS2 relaxation (12 atoms, 507 k-points, 3 steps): 1.9 min on 16 vCPUs (AMD EPYC).", "VASP, MS2 single point with band energies (12 atoms, 507 k-points, bands at 108 k-points): 4.8 min on 4 vCPUs (AMD EPYC).", "Together these used 2.2 vCPU-hours."]}}